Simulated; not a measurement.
{"formula": "C12H8MnN4S2", "space_group": "C2/c", "property": "magnetocrystalline anisotropy and orbital moments", "method": {"name": "r²SCAN with spin–orbit coupling, in the projected form, by second variation", "program": "dft", "known_error": "On insulators with first-row d³ or high-spin d⁵ ions in our tests, it missed the measured anisotropy by up to 0.35 meV per magnetic atom. On eight of those in the DFT code, second variation missed by up to 0.13 meV, which was half of that crystal's measured value, and gave the wrong sign for one with a tiny anisotropy. r²SCAN has no unique form for spins that can tilt. On 60 random magnets with small cells, in the DFT code but with older PAW data and coarser k-meshes, the spin–orbit part in its multicollinear form, which we trust less, differed from the projected form's by a median of 21%, and had the other sign for 6. In the projected form, second variation came within 10% of self-consistent runs for 56 of the 58 of those that had both."}, "notes": ["In the calculated order, spins are opposed in all of the Mn–Mn pairs at 5.99 Å and in none at 7.52 Å. The real crystal's pattern can be another.", "The anisotropy is for 0 K, and includes the dipolar energy.", "The remaining notes are on the crystal's structure and ground state.", "Without a U, the gap in r²SCAN+rVV10 of a compound with moments on an open d shell can be several times too narrow.", "r²SCAN+rVV10 can choose the wrong magnetic order, or give one to a crystal that really has none."], "structure": {"cell": {"a": 7.519, "b": 15.917, "c": 10.505, "beta": 91.04}, "sites": [["Mn", "4e", 0, 0.0904, 0.25], ["C", "8f", 0.0844, 0.2316, 0.889], ["C", "8f", 0.0877, 0.2792, 0.2198], ["C", "8f", 0.1592, 0.1531, 0.8697], ["C", "8f", 0.1749, 0.3527, 0.1849], ["C", "8f", 0.1801, 0.3019, 0.8536], ["C", "8f", 0.2001, 0.0302, 0.551], ["N", "8f", 0.1492, 0.0143, 0.1321], ["N", "8f", 0.1602, 0.2031, 0.1995], ["H", "8f", 0.0454, 0.2384, 0.569], ["H", "8f", 0.0895, 0.0966, 0.8963], ["H", "8f", 0.1155, 0.4138, 0.1993], ["H", "8f", 0.1289, 0.3648, 0.868], ["S", "8f", 0.2345, 0.4072, 0.5607]], "relaxed_in": "r²SCAN+rVV10", "starting_structure": "a measured one from the Crystallography Open Database"}, "values": {"anisotropy_constant_MJ_per_m3": 0.007, "anisotropy_energy_meV_per_magnetic_atom": 0.014, "easy_axis": "[1 0 −0.24]", "hard_axis": "[102]", "direction_is_clear_of_the_known_error": false}, "ground_state": {"method": "r²SCAN+rVV10", "program": "dft", "energy_above_hull_meV_per_atom": 216, "magnetic_order": "antiferromagnetic"}, "notes_on_the_results": {"notes": ["Spin–orbit coupling is added to the collinear state by second variation. In r²SCAN the spin moments within atomic spheres are Mn ±4.03 μB. Without spin–orbit coupling, and on a rough k-mesh, the gap is about 1.6 eV.", "The easiest direction comes out as [1 0 −0.24]. Spins along b cost 0.0138 meV per magnetic atom more, and along [102], the hardest, 0.0981. The barrier between the first two is K = 0.0070 MJ/m³. K is less than semilocal functionals usually miss by in an insulator, so which direction is easier isn't settled.", "In meV per magnetic atom, the energy along b less that along [1 0 −0.24] is made of +0.0116 from spin–orbit coupling in second variation and +0.0022 from the dipolar fields between the atoms (without a sample's shape). Half the change in each element's spin–orbit energy is Mn +0.0134, C −0.0008, N +0.0006, H +0.0000, S −0.0017. That splits what two elements cause together equally between them, and would add up to the first part if second order were exact.", "Orbital moments projected on orthogonalised (Löwdin) atomic orbitals are all under 0.002 μB.", "The dipolar part is summed over the spin density of the run without spin–orbit coupling. It leaves out each atom's field on itself, taking an atom to be all the points that lie nearest to it. With touching spheres as the atoms, it would be +0.0016 meV per magnetic atom, in place of +0.0022.", "In its projected form, r²SCAN sees the spin density only along the direction that is being tested, so a tilt of the spins away from that direction has no exchange field.", "The finest k-mesh has 144 points, with a smearing of 0.05 eV. The directions are compared by their free energies at that smearing. The PAW data and the cutoff, of 561 eV, are the defaults of the DFT code."]}, "run_times": {"this_property": ["r²SCAN single point (54 atoms, 18 k-points, spin-polarised): 66 s on 8 vCPUs (Intel Xeon).", "NumPy and SciPy, dipolar sum over the spin density: 85 s on 8 vCPUs (Intel Xeon).", "r²SCAN single point with force-theorem magnetic anisotropy, continued from the converged state, 2 runs (54 atoms, 18 k-points, spin-polarised): 2.1 min and 6.7 min (144-point k-mesh for the non-self-consistent bands) on 8 vCPUs (Intel Xeon).", "Together these used 90 vCPU-minutes."]}}